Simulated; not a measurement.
{"formula": "Cd4TeSeS2", "space_group": "I-42m", "property": "point defect", "of": {"defect": "S on Te's site"}, "method": {"name": "r²SCAN+rVV10 supercell at one k-point, searched from several starting structures in PBEsol, corrected for its size, and set against HSE06's band edges", "program": "VASP 6.6.1, with our DFT code for the band edges and the permittivity, and pydefect 0.10.1 for the correction", "known_error": "This sort of defect wasn't checked systematically, but donors' levels deeper than 0.1 eV were 0.4 eV from measured ones on average, and anion vacancies' 0.6 eV; formation energies were 0.5 eV off for Schottky and Frenkel pairs, nearly all in halides, and a like calculation of neutral oxygen vacancies was 0.8 eV off."}, "notes": ["Charges from +2 to −2 were calculated, in a supercell of 48 atoms whose images lie 11.4 Å apart. There, at one mean-value k-point, away from Γ, VASP relaxed 16 defect structures with PBEsol, and then, with r²SCAN+rVV10, the best at each charge that the defect held. A relaxation stops, often at its first step in the second functional, once it is predicted to gain under 4 meV more in the first or 8 meV in the second, and that gain is counted. One that runs out of steps may have up to 50 meV left. The size correction (after Kumagai and Oba) uses a static permittivity of 9.8.", "An electron that might trap itself beside it wasn't sought. Only the nearest neighbours are listed, so longer bonds may be left out.", "The remaining notes are on the crystal's structure and ground state.", "Without spin–orbit coupling, a narrow gap in r²SCAN+rVV10 of a compound of Sb, Te, Hg or Tl can be too wide as well as too narrow.", "With spin–orbit coupling a gap in r²SCAN+rVV10 is usually too narrow, so it needn't be nearer the real one than the gap without."], "structure": {"cell": {"a": 6.09, "c": 12.104}, "sites": [["Cd", "8i", 0.2392, 0.2392, 0.3644], ["Te", "2a", 0, 0, 0], ["Se", "2b", 0, 0, 0.5], ["S", "4d", 0, 0.5, 0.25]], "relaxed_in": "r²SCAN+rVV10", "starting_structure": "a calculated one from the Alexandria database"}, "values": {"host_band_gap_eV": 1.59, "stable_charges": [0], "transition_levels": [], "formation_energy_with_fermi_level_at_valence_band_top_eV": {"+2": 0.88, "0": -0.1}, "formation_energy_with_fermi_level_in_mid_gap_eV": -0.1, "growth_for_these_energies": {"favours_the_defect": "most", "chemical_potentials_from_elements_at_0_K_eV": {"S": -0.54, "Te": 0.0}, "in_equilibrium_with": ["the phases into which the crystal would decompose, in its place", "solid CdS from the Materials Project", "solid CdTe from the Materials Project"]}}, "ground_state": {"method": "r²SCAN+rVV10", "program": "our DFT code", "energy_above_hull_meV_per_atom": 24, "magnetic_order": "none"}, "notes_on_the_results": {"notes": ["Aligned by the mean electrostatic potential, HSE06's valence-band top lies 0.28 eV below r²SCAN+rVV10's, and its conduction-band bottom 0.24 eV above r²SCAN+rVV10's, whose gap is 1.07 eV with the supercell's settings. These values leave out spin–orbit coupling, which narrows the ground state's gap by 0.14 eV. Unless it is said below, a deep level stays put while those edges move, so its depth changes by that edge's shift.", "The defect is neutral at every Fermi level, with no level in the gap. No positive state was found to be stable in the gap (though the crossing (+2/0) lies only 0.49 eV inside the valence band).", "At a charge of 0, it has 4 Cd at 2.57 Å, where Te had 4 Cd at 2.78 Å.", "These energies put the crystal 24 meV per atom above its competing phases of other formulas, which is within the functional's error, so it is taken as level with them, which narrows the chemical potentials' range or fixes them.", "When neutral it costs about nothing, so it mixes freely with the host."]}, "run_times": {"this_property": ["Our DFT code, r²SCAN single point, 2 runs (8 atoms): 6 s (75 k-points) and 24 s (200 k-points) on 4 vCPUs.", "Our DFT code, r²SCAN single point with band energies, 3 runs (8 atoms, 75 k-points): from 10 s (bands at 4 k-points) to 15 s (bands at 3 k-points) on 4 vCPUs (Intel Xeon), summing to 36 s.", "Our DFT code, HSE06 single point (8 atoms, 75 k-points): 44 s on 16 vCPUs (AMD EPYC).", "Our DFT code, r²SCAN DFPT Γ-point phonons, permittivity and Born charges with their ground state (8 atoms, 5×5×5 k-mesh, 8×8×8 k-mesh for the density and further k-points of its own for the field's response): 2.3 min on 16 vCPUs (AMD EPYC).", "pydefect, finite-size charge corrections, 13 runs: 2 to 4 s each on 4 vCPUs (AMD EPYC), summing to 39 s.", "Its runs, timed or not, include those on the perfect crystal, and any on an element, but not those behind its hull of competing phases."]}}